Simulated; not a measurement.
{"formula": "CaAg6Ga2", "space_group": "P4/mmm", "property": "plasma frequency and Fermi velocity", "method": {"name": "r²SCAN", "program": "The DFT code and BoltzTraP2 26.3.1", "known_error": "In our tests on 28 metals, its plasma frequencies missed the measured ones by 13% in the median and were mostly too high, most of all in the magnets Fe and FeSn, at 1.7 and 2.6 times the measured."}, "notes": ["BoltzTraP2 interpolated the bands from 765 irreducible k-points. The sums over the Fermi surface are at 300 K, without spin–orbit coupling. The plasma frequency is Drude's, unscreened. All electrons are taken to have one mean free path λ, which isn't calculated. Correlations that make electrons heavier are left out."], "structure": {"cell": {"a": 4.247, "c": 9.457}, "sites": [["Ca", "1a", 0, 0, 0], ["Ag", "1b", 0, 0, 0.5], ["Ag", "1d", 0.5, 0.5, 0.5], ["Ag", "4i", 0, 0.5, 0.2915], ["Ga", "2h", 0.5, 0.5, 0.1312]], "relaxed_in": "r²SCAN", "starting_structure": "a calculated one from the Alexandria database"}, "values": {"plasma_frequency_eV": 5.93, "rms_fermi_velocity_1e5_m_per_s": 8.8, "resistivity_times_mean_free_path_1e-16_ohm_m2": 12.7, "lowest_plasma_frequency_eV": 5.11, "highest_plasma_frequency_eV": 6.3, "resistivity_times_mean_free_path_along_best_axis_1e-16_ohm_m2": 11.2, "resistivity_times_mean_free_path_along_worst_axis_1e-16_ohm_m2": 17.8}, "ground_state": {"method": "r²SCAN", "program": "dft", "energy_above_hull_meV_per_atom": 33, "magnetic_order": "none"}, "notes_on_the_results": {"notes": ["The plasma frequency is 6.30 eV in the ab plane and 5.11 along c, with a root mean square of 5.93. On their own k-mesh, these sums have 0.33 states per eV and atom at the Fermi level.", "The resistivity times λ is 11.2 × 10⁻¹⁶ Ω m² in the ab plane and 17.8 along c, with a harmonic mean of 12.7."]}, "run_times": {"this_property": ["r²SCAN single point with band energies (9 atoms, 294 k-points, bands at 56 k-points): 15 s on 4 vCPUs (AMD EPYC).", "r²SCAN single point with band energies, 6 runs (9 atoms, 294 k-points): from 9 s (bands at 126 k-points) to 20 s (bands at 320 k-points) on 16 vCPUs (AMD EPYC), summing to 98 s.", "BoltzTraP2, band interpolation and Boltzmann transport, 4 runs (9 atoms, 7 bands): from 12 s (56 irreducible k-points) to 25 s (765 irreducible k-points) on 4 vCPUs (AMD EPYC), summing to 70 s.", "Together these used 32 vCPU-minutes."]}}